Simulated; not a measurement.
{"formula": "RbTlCu2I4", "space_group": "I222", "property": "effective masses", "method": {"name": "r²SCAN+rVV10 without spin–orbit coupling or phonons, as the bare bands' conductivity masses, averaged over each edge's carriers at 300 K", "program": "The DFT code and BoltzTraP2 26.3.1"}, "notes": ["A carrier's mass is the harmonic mean over directions.", "The distance to the next band is the least at one k-point, among the states within 0.1 eV of the edge.", "Spin–orbit coupling on its heavy atoms can change the masses markedly.", "Coordinates of k are in the reciprocal axes of the conventional cell.", "The remaining notes are on the crystal's structure and ground state.", "r²SCAN binds monovalent Cu in halides too weakly against divalent Cu and the metal, by 0.3 to 0.5 eV for each Cu atom in our tests against measurement. So it makes the real CuCl, CuBr and CuI unstable, and halides with less Cu too stable.", "r²SCAN+rVV10 puts Cu's and Ag's filled d levels too high, so such a compound's gap is typically 1 to 2 eV too narrow, and can close.", "With spin–orbit coupling a gap in r²SCAN+rVV10 is usually too narrow, so it needn't be nearer the real one than the gap without."], "caution": "Some of these results are doubtful; see the notes after them.", "values": {"electron_mass_mₑ": 2.5, "electron_masses_by_direction_mₑ": {"along b": 1.8, "along a": 2.2, "along c": 5.6}, "electron_density_of_states_mass_mₑ": 6.0, "effective_density_of_conduction_states_at_300_K_per_cm3": 3.7e+20, "conduction_bottom_at": "near k = (0, 0.33, 0.19)", "distance_to_the_next_conduction_band_eV": 0.44, "hole_mass_mₑ": 4.6, "hole_masses_by_direction_mₑ": {"along c": 3.1, "along b": 6.1, "along a": 6.2}, "hole_density_of_states_mass_mₑ": 5.9, "effective_density_of_valence_states_at_300_K_per_cm3": 3.6e+20, "valence_top_at": "near k = (0, 0.8, 0)", "distance_to_the_next_valence_band_eV": 0.14}, "structure": {"cell": {"a": 8.316, "b": 8.515, "c": 8.254}, "sites": [["Rb", "2a", 0, 0, 0], ["Tl", "2c", 0, 0, 0.5], ["Cu", "4j", 0, 0.5, 0.1534], ["I", "8k", 0.2029, 0.3052, 0.7797]], "relaxed_in": "r²SCAN+rVV10", "starting_structure": "a calculated one from the Alexandria database"}, "ground_state": {"method": "r²SCAN+rVV10", "program": "dft", "energy_above_hull_meV_per_atom": 86, "magnetic_order": "none"}, "notes_on_the_results": {"on_the_method": {"known_error": "We have no test on bands as narrow as its holes', whose masses depend strongly on the functional, and whose real carriers often hop as small polarons."}}, "run_times": {"this_property": ["r²SCAN+rVV10 single point with band energies, 3 runs (8 atoms, 32 k-points): from 22 s (bands at 38 k-points) to 54 s (bands at 34 k-points) on 4 vCPUs (Intel Xeon), summing to 1.7 min.", "r²SCAN+rVV10 single point with band energies, 4 runs (8 atoms, 32 k-points): from 34 s (bands at 246 k-points) to 71 s (bands at 320 k-points) on 16 vCPUs (Intel Xeon), summing to 3.1 min.", "BoltzTraP2, band interpolation and Boltzmann transport (8 atoms, 7 bands, 536 irreducible k-points): 15 s on 4 vCPUs (Intel Xeon).", "Together these used 58 vCPU-minutes."]}}